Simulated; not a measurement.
{"formula": "SrZn3Ti4O12", "space_group": "Im-3", "property": "electric field gradients and quadrupole couplings", "method": {"name": "r²SCAN", "program": "dft", "known_error": "In our tests on 74 crystals, 83 quadrupole couplings of various elements lay typically 10% from the measured ones, and within 25% four times in five, though small ones can be far off."}, "notes": ["The gradients are for atoms at rest. Vzz is the tensor's principal value of largest size. A coupling is the size of eQVzz/h, for the isotope's tabulated quadrupole moment Q (Stone, IAEA, INDC(NDS)-0833, 2021).", "The remaining notes are on the crystal's structure and ground state.", "The gap in r²SCAN is typically 20 to 30% too narrow, by our tests."], "values": {"sites": {"Sr": {"Vzz_1e21_V_per_m2": 0.0}, "Zn": {"Vzz_1e21_V_per_m2": 14.7, "asymmetry": 0.06, "Vzz_axis": "along ⟨100⟩", "isotope": "67Zn", "quadrupole_coupling_size_MHz": 43.4, "highest_NQR_line_MHz": 13.0}, "Ti": {"Vzz_1e21_V_per_m2": 0.012, "asymmetry": 0.0, "isotope": "49Ti", "quadrupole_coupling_size_MHz": 0.073, "highest_NQR_line_MHz": 0.016}, "O": {"Vzz_1e21_V_per_m2": -2.48, "asymmetry": 0.54, "isotope": "17O", "quadrupole_coupling_size_MHz": 1.54, "highest_NQR_line_MHz": 0.439}}}, "structure": {"cell": {"a": 7.469}, "sites": [["Sr", "2a", 0, 0, 0], ["Zn", "6b", 0, 0.5, 0.5], ["Ti", "8c", 0.25, 0.25, 0.25], ["O", "24g", 0, 0.1861, 0.3023]], "relaxed_in": "r²SCAN", "starting_structure": "a calculated one from the Open Quantum Materials Database"}, "ground_state": {"method": "r²SCAN", "program": "dft", "energy_above_hull_meV_per_atom": 50, "magnetic_order": "none"}, "notes_on_the_results": {"notes": ["Among the atoms of Zn, Vzz lies along 3 different directions."]}, "run_times": {"this_property": ["r²SCAN single point with electric field gradients (20 atoms, 6×6×6 k-mesh): 11 s on 4 vCPUs (AMD EPYC)."]}}